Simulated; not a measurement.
{"property": "hyperfine couplings of a paramagnetic defect, as ESR and ENDOR would see them", "host": "monoclinic ZrO₂", "formula": "ZrO2", "defect": "N on a site of O next to N on a site of O", "symbol": "N_O–N_O", "charge": 2, "spin_S": "1", "lies_on": "site 2 of O's 2 kinds (3 Zr at a mean 2.09 Å in the crystal) and site 2 of O's 2 kinds (3 Zr at a mean 2.09 Å in the crystal)", "method": "Every coupling is calculated by DFT, and not measured, in the plane-wave PAW program VASP 6.6.1 (a patched build), with the tensors as in Szász, Hornos, Marsman and Gali (Phys. Rev. B 88, 075202). Each is under its method's name: the screened hybrid HSE06; DD-PBE0, an unscreened hybrid with a share of 1/ε∞ = 0.206 of exact exchange (with ε∞ from r²SCAN in our DFT code); the meta-GGA r²SCAN; or the GGA PBEsol. With less exact exchange a trapped carrier tends to spread further. The cell has 144 sites, on r²SCAN's lattice from our DFT code, with the Γ point alone, a cutoff of 400 eV and the PAW files N, O and Zr_sv_GW. The starting structure and the spin came from an earlier search over sites, shapes and spins, in r²SCAN and HSE06 in our DFT code. HSE06 relaxed it at that spin, aiming at forces under 0.05 eV/Å. Each method was then made self-consistent at that one structure and spin, from HSE06's orbitals. The contact term includes VASP's perturbative term for the core's polarisation at N and O, which VASP finds with a GGA's potential in every method. It leaves out the frozen core's polarisation at Zr. The calculation is scalar-relativistic, with no spin–orbit coupling, and so has no g shift and no orbital term. It has no vibrations either. Nuclear spins, moments and abundances are from EasySpin's table, after Stone (IAEA INDC(NDS)-0658 and 0650).", "lab_check": "For nuclei other than transition-metal guests' own, the method passed its check against 73 measured couplings of 45 centres: HSE06's median error in a coupling's size was 7%, with 65 within 30%. DD-PBE0's was 7%, r²SCAN's 10% and PBEsol's 19%. HSE06's median error in 16 measured quadrupole couplings' sizes was 8%, and 58 of 71 centres had the point group of their source's model. Signs weren't checked, and many of the measured values were read from abstracts or from others' tables. Another 8 measured centres have no finished calculation.", "known_error": "In tests in HSE06 on a few centres, the largest coupling of the atom with the most spin changed by up to 7% in a cell twice as large (5 centres, in SiC, AlN, Si₃N₄ and HfO₂), by up to 3% with a higher cutoff and finer grids (9 centres), and by under 1% when relaxed further (10). In the first two of those tests, weaker couplings changed by up to 11% and 6%. All of those were at the Γ point. For five more centres in smaller cells of InGaZnO₄, In₂O₃ and ZnO, three of them at a mean-value point, the higher cutoff and finer grids changed none by over 4%. In narrower gaps the spin reaches further, and the errors are larger: for Se⁺ in Si, in PBEsol, 512 sites on a mesh changed the nearest Si's coupling by about 20%, and a weaker one by over a factor of two. Each PAW file was tested on a few small radicals or free ions, against all-electron X2C in PySCF in the same functional, with the coupling's operator by our own code. Each isotope below has VASP's error in a for the worst test with s-like spin, and for the worst with pure p or d spin, whose a comes from polarisation alone, where there was such a test. Those errors are percentages of the all-electron HSE06 value, and a positive one lies on the side away from zero. With p or d spin, much of r²SCAN's and PBEsol's difference from HSE06 in a is this error in the core's treatment, so b and the atoms' spins compare the functionals more fairly. The field gradients weren't tested in that way. Quadrupole couplings of B, Zn, Ga, Ge and In may be somewhat off. Searching 61 defects again, with three times the random moves, found a lower state at 7 of their 183 stable charges (4%).", "definitions": "Couplings are for H = S·A·I, with the state's whole spin S, and include the sign of the isotope's magnetic moment. The isotropic part a is the contact term. The axial part b is half of the dipolar principal value of largest size, so an axial tensor has a + 2b along its axis and a − b across it. At g = 2, 28.0 MHz splits a line by 1 mT. Vzz is the electric field gradient's principal value of largest size, and η is |Vxx − Vyy|/|Vzz|. In the methods other than HSE06, b and Vzz are from the principal values whose axes lie nearest to HSE06's. An atom's spin is the net spin, in electrons, of all the space that is nearer to it than to any other atom, so a vacancy's is shared among its neighbours. The parts by angular momentum are those within its PAW sphere, which misses much of a diffuse orbital and can take in some of a neighbour's. Places are in Å from the defect's middle. They and the axes are in the Cartesian frame of the primitive cell below. A small v is a vacancy.", "notes": ["Another state, with S = 0, was relaxed too, and in HSE06 lies 0.03 eV above this one, which is too close to tell which is the ground state.", "A small a of Zr is rough, and wasn't used in finding the point group. The couplings were calculated with VASP's fine grid doubled. "], "structure_in_HSE06": {"in_words": "One N lies 0.77 Å from a 3-fold site of O, with 1 N at 1.26 Å, 3 Zr at 2.29 to 2.38 Å and 4 O at 2.62 to 2.69 Å. One N lies 0.97 Å from a 3-fold site of O, with 1 N at 1.26 Å, 2 Zr at 2.23 to 2.28 Å and 5 O at 2.66 to 2.88 Å. Those two atoms are 1.26 Å apart.", "atoms_as_element_x_y_z_spin": ["N 0.05 -0.19 -0.60 0.73", "N -0.05 0.19 0.60 0.84", "Zr 1.28 -1.58 0.88 0.10", "Zr -1.93 1.32 1.21 0.04", "Zr 1.64 0.90 -1.83 0.04", "Zr -1.45 -1.84 -1.34 0.05", "O -0.54 -2.47 0.53 0.03", "O 2.64 -0.29 -0.18 0.02", "O -2.57 -0.23 -0.12 0.01", "O -0.64 2.79 0.55 0.02", "O -0.10 2.01 -2.14 0.02", "O 2.08 -0.34 2.47 0.02", "O 0.71 0.00 -3.49 0.00", "O -2.05 -0.33 -2.73 0.01"]}, "spin_on_all_atoms_by_element": {"HSE06": {"N": 1.58, "O": 0.19, "Zr": 0.23}, "DD-PBE0": {"N": 1.56, "O": 0.2, "Zr": 0.24}, "r²SCAN": {"N": 1.54, "O": 0.22, "Zr": 0.24}, "PBEsol": {"N": 1.46, "O": 0.26, "Zr": 0.28}}, "isotopes": {"¹⁴N": {"I": "1", "γ/2π_MHz/T": 3.078, "Q_barn": 0.02044, "natural_abundance_percent": 99.632, "tests_on_radicals": {"with s-like spin": {"all_electron_a_in_HSE06_MHz": 127, "VASP's_error_percent": {"HSE06": 2, "r²SCAN": 13, "PBEsol": 5}}, "with pure p spin": {"all_electron_a_in_HSE06_MHz": 26.2, "VASP's_error_percent": {"HSE06": 6, "r²SCAN": 67, "PBEsol": 22}}, "VASP's_error_in_b_in_HSE06_percent": 3}}, "⁹¹Zr": {"I": "5/2", "γ/2π_MHz/T": -3.975, "Q_barn": -0.176, "natural_abundance_percent": 11.22, "tests_on_radicals": {"with pure d spin": {"all_electron_a_in_HSE06_MHz": 241, "VASP's_error_percent": {"HSE06": 16, "r²SCAN": 58}}, "with s-like spin": {"all_electron_a_in_HSE06_MHz": -255, "VASP's_error_percent": {"HSE06": -12, "r²SCAN": -9, "PBEsol": -10}}, "VASP's_error_in_b_in_HSE06_percent": 0}}, "¹⁷O": {"I": "5/2", "γ/2π_MHz/T": -5.774, "Q_barn": -0.0256, "natural_abundance_percent": 0.038, "tests_on_radicals": {"with s-like spin": {"all_electron_a_in_HSE06_MHz": -275, "VASP's_error_percent": {"HSE06": 3, "r²SCAN": 15, "PBEsol": 6}}, "with pure p spin": {"all_electron_a_in_HSE06_MHz": -58.8, "VASP's_error_percent": {"HSE06": 5, "r²SCAN": 69, "PBEsol": 19}}, "VASP's_error_in_b_in_HSE06_percent": 2}}}, "about_the_shells": "No symmetry was imposed on the runs. The approximate point group has those of the crystal's operations that keep the nearby atoms within 0.07 Å (0.2 Å in a flexible network, if its bonds match), and the main spins and their couplings within 15%, in HSE06 or on a mesh if one was run. Spins and tensors are averaged over it, since the supercell and its k-point often have less symmetry than the defect. Where they split like nuclei by more than that, the group found is too low. A shell is the nuclei of one element that lie about as far from the defect's middle and whose principal values match within about 5% of the largest, by symmetry or by chance. Its values are their mean, and its place, neighbours and axis are those of one of them. Only the defect's own atoms, those with the most spin and the most strongly coupled are given, and none that lies nearly as close to the defect's image in the next cell. The values are for one frozen structure, whose spin can be gathered on fewer atoms than ESR finds. A real centre that hops or tunnels between like distortions shows their average, and one on another of the host's sites may differ.", "approximate_point_group": "C1", "shells": [{"nucleus": "¹⁴N", "count": 1, "role": "the defect's own and the one with the most spin in HSE06", "place_Å": "-0.05 0.19 0.60", "neighbours": "1 N at 1.26 Å and 2 Zr at 2.23 to 2.28 Å", "spin_on_each_atom": {"HSE06": 0.842, "DD-PBE0": 0.833, "r²SCAN": 0.821, "PBEsol": 0.772}, "spin_in_its_sphere_in_HSE06": {"s": 0.019, "p": 0.533}, "isotropic_a_MHz": {"HSE06": 12.7, "DD-PBE0": 11.5, "r²SCAN": 22.6, "PBEsol": 7.54}, "core's_part_of_a_in_HSE06_MHz": -21.6, "axial_b_MHz": {"HSE06": -11.2, "DD-PBE0": -11.1, "r²SCAN": -11.1, "PBEsol": -9.9}, "principal_values_in_HSE06_MHz": [33.8, 14.1, -9.68], "quadrupole_coupling_eQVzz/h_MHz": {"HSE06": 0.58, "DD-PBE0": 0.59, "r²SCAN": 0.71, "PBEsol": 0.55}, "η_in_HSE06": 0.95}, {"nucleus": "¹⁴N", "count": 1, "role": "the defect's own", "place_Å": "0.05 -0.19 -0.60", "from_the_nearest_atom_with_the_most_spin_Å": 1.26, "neighbours": "1 N at 1.26 Å and 3 Zr at 2.29 to 2.38 Å", "spin_on_each_atom": {"HSE06": 0.735, "DD-PBE0": 0.729, "r²SCAN": 0.719, "PBEsol": 0.683}, "spin_in_its_sphere_in_HSE06": {"s": 0.015, "p": 0.451}, "isotropic_a_MHz": {"HSE06": 9.15, "DD-PBE0": 8.21, "r²SCAN": 17.8, "PBEsol": 5.42}, "core's_part_of_a_in_HSE06_MHz": -18.4, "axial_b_MHz": {"HSE06": -9.58, "DD-PBE0": -9.46, "r²SCAN": -9.5, "PBEsol": -8.54}, "principal_values_in_HSE06_MHz": [25.3, 12.1, -10.0], "axis_of_b_in_HSE06": "-0.16 0.36 0.92", "quadrupole_coupling_eQVzz/h_MHz": {"HSE06": -1.5, "DD-PBE0": -1.46, "r²SCAN": -1.49, "PBEsol": -1.14}, "η_in_HSE06": 0.16}, {"nucleus": "⁹¹Zr", "count": 1, "place_Å": "-1.45 -1.84 -1.34", "from_the_nearest_atom_with_the_most_spin_Å": 3.13, "neighbours": "6 O at 2.03 to 2.31 Å and 1 N at 2.35 Å", "spin_on_each_atom": {"HSE06": 0.051, "DD-PBE0": 0.052, "r²SCAN": 0.054, "PBEsol": 0.062}, "spin_in_its_sphere_in_HSE06": {"s": 0.009, "p": 0.004, "d": 0.03, "f": 0.001}, "isotropic_a_MHz": {"HSE06": -22.2, "DD-PBE0": -21.9, "r²SCAN": -19.9, "PBEsol": -22.1}, "axial_b_MHz": {"HSE06": -3.74, "DD-PBE0": -3.8, "r²SCAN": -3.63, "PBEsol": -4.09}, "principal_values_in_HSE06_MHz": [-29.6, -18.5, -18.3], "axis_of_b_in_HSE06": "0.64 0.70 0.30", "quadrupole_coupling_eQVzz/h_MHz": {"HSE06": -30.1, "DD-PBE0": -30.0, "r²SCAN": -30.0, "PBEsol": -29.3}, "η_in_HSE06": 0.88}, {"nucleus": "⁹¹Zr", "count": 1, "place_Å": "1.64 0.90 -1.83", "from_the_nearest_atom_with_the_most_spin_Å": 3.04, "neighbours": "6 O at 2.08 to 2.26 Å and 1 N at 2.29 Å", "spin_on_each_atom": {"HSE06": 0.037, "DD-PBE0": 0.038, "r²SCAN": 0.039, "PBEsol": 0.044}, "spin_in_its_sphere_in_HSE06": {"s": 0.009, "p": 0.003, "d": 0.022, "f": 0.001}, "isotropic_a_MHz": {"HSE06": -22.5, "DD-PBE0": -22.4, "r²SCAN": -20.2, "PBEsol": -22.6}, "axial_b_MHz": {"HSE06": -3.26, "DD-PBE0": -3.31, "r²SCAN": -3.13, "PBEsol": -3.53}, "principal_values_in_HSE06_MHz": [-29.0, -19.4, -19.0], "axis_of_b_in_HSE06": "0.66 0.52 -0.54", "quadrupole_coupling_eQVzz/h_MHz": {"HSE06": -31.6, "DD-PBE0": -31.6, "r²SCAN": -31.1, "PBEsol": -31.2}, "η_in_HSE06": 0.16}, {"nucleus": "⁹¹Zr", "count": 1, "place_Å": "-1.93 1.32 1.21", "from_the_nearest_atom_with_the_most_spin_Å": 2.28, "neighbours": "6 O at 2.07 to 2.26 Å and 1 N at 2.28 Å", "spin_on_each_atom": {"HSE06": 0.037, "DD-PBE0": 0.037, "r²SCAN": 0.038, "PBEsol": 0.044}, "spin_in_its_sphere_in_HSE06": {"s": 0.008, "p": 0.004, "d": 0.019, "f": 0.001}, "isotropic_a_MHz": {"HSE06": -20.8, "DD-PBE0": -20.7, "r²SCAN": -18.6, "PBEsol": -20.3}, "axial_b_MHz": {"HSE06": -3.98, "DD-PBE0": -4.03, "r²SCAN": -3.89, "PBEsol": -4.24}, "principal_values_in_HSE06_MHz": [-28.7, -17.0, -16.6], "axis_of_b_in_HSE06": "0.80 -0.55 -0.23", "quadrupole_coupling_eQVzz/h_MHz": {"HSE06": 26.9, "DD-PBE0": 26.8, "r²SCAN": 26.1, "PBEsol": 25.9}, "η_in_HSE06": 0.81}, {"nucleus": "⁹¹Zr", "count": 1, "place_Å": "1.28 -1.58 0.88", "from_the_nearest_atom_with_the_most_spin_Å": 2.23, "neighbours": "5 O at 2.03 to 2.17 Å and 2 N at 2.23 to 2.38 Å", "spin_on_each_atom": {"HSE06": 0.096, "DD-PBE0": 0.098, "r²SCAN": 0.099, "PBEsol": 0.111}, "spin_in_its_sphere_in_HSE06": {"s": 0.005, "p": 0.003, "d": 0.06, "f": 0.002}, "isotropic_a_MHz": {"HSE06": 14.2, "DD-PBE0": 13.6}, "axial_b_MHz": {"HSE06": -5.08, "DD-PBE0": -5.06, "r²SCAN": -4.88, "PBEsol": -4.98}, "principal_values_in_HSE06_MHz": [19.9, 18.7, 4.06], "axis_of_b_in_HSE06": "-0.24 0.45 0.86", "quadrupole_coupling_eQVzz/h_MHz": {"HSE06": 40.9, "DD-PBE0": 40.6, "r²SCAN": 40.4, "PBEsol": 38.5}, "η_in_HSE06": 0.95}, {"nucleus": "¹⁷O", "count": 1, "place_Å": "-0.64 2.79 0.55", "from_the_nearest_atom_with_the_most_spin_Å": 2.67, "neighbours": "3 Zr at 2.07 to 2.12 Å", "spin_on_each_atom": {"HSE06": 0.022, "DD-PBE0": 0.023, "r²SCAN": 0.025, "PBEsol": 0.029}, "spin_in_its_sphere_in_HSE06": {"s": 0.001, "p": 0.017}, "isotropic_a_MHz": {"HSE06": -4.0, "DD-PBE0": -3.95, "r²SCAN": -4.74, "PBEsol": -3.72}, "core's_part_of_a_in_HSE06_MHz": 1.44, "axial_b_MHz": {"HSE06": -1.98, "DD-PBE0": -2.03, "r²SCAN": -2.18, "PBEsol": -2.3}, "principal_values_in_HSE06_MHz": [-7.97, -2.08, -1.96], "axis_of_b_in_HSE06": "-0.44 0.90 0.05", "quadrupole_coupling_eQVzz/h_MHz": {"HSE06": -0.94, "DD-PBE0": -0.9, "r²SCAN": -0.79, "PBEsol": -0.73}, "η_in_HSE06": 0.2}, {"nucleus": "¹⁷O", "count": 1, "place_Å": "-0.10 2.01 -2.14", "from_the_nearest_atom_with_the_most_spin_Å": 3.29, "neighbours": "3 Zr at 2.04 to 2.14 Å", "spin_on_each_atom": {"HSE06": 0.021, "DD-PBE0": 0.022, "r²SCAN": 0.024, "PBEsol": 0.028}, "spin_in_its_sphere_in_HSE06": {"s": 0.001, "p": 0.017}, "isotropic_a_MHz": {"HSE06": -3.51, "DD-PBE0": -3.44, "r²SCAN": -4.22, "PBEsol": -3.11}, "core's_part_of_a_in_HSE06_MHz": 1.41, "axial_b_MHz": {"HSE06": -1.91, "DD-PBE0": -1.96, "r²SCAN": -2.15, "PBEsol": -2.27}, "principal_values_in_HSE06_MHz": [-7.34, -1.65, -1.54], "axis_of_b_in_HSE06": "0.22 0.78 -0.58", "quadrupole_coupling_eQVzz/h_MHz": {"HSE06": -0.7, "DD-PBE0": -0.65, "r²SCAN": -0.53, "PBEsol": -0.46}, "η_in_HSE06": 0.58}], "zero_field_splitting": {"about": "It's for H = D(Sz² − S(S+1)/3) + E(Sx² − Sy²), and has only the electrons' magnetic dipole interaction, in one spin-polarised determinant. That leaves out spin–orbit coupling, which matters beside heavier atoms, or where two spins share one atom or a diatomic. It isn't corrected for spin contamination, which can change it by tens of per cent. A D or an E under about 150 MHz can be wholly the supercell's, and where E is near D/3, D's sign means little. Unless symmetry makes it zero, a small E beside a large D is rough, and is given only as a bound. It missed its check against 8 measured centres in diamond, SiC and h-BN: HSE06's median error in D's size was 42%, with 6 too large, and PBEsol's was 23%.", "D_MHz": {"HSE06": 17696, "DD-PBE0": 17281, "r²SCAN": 17627, "PBEsol": 14205}, "size_of_E_MHz": {"HSE06": "under 190", "DD-PBE0": "under 190", "r²SCAN": "under 200", "PBEsol": "under 180"}, "axis_in_HSE06": "-0.12 0.29 0.95"}, "agreement_between_methods": {"about": "Each is against HSE06. The overlap is 1 − Σ|s − s′|/Σ(|s| + |s′|) over all atoms, and is 1 where their spins are the same. The counts and the mean are over the shells above that have a principal value of 5 MHz or more in HSE06, and the mean is of the changes' sizes, in the principal value whose axis lies nearest to that of HSE06's largest. DD-PBE0 has nearly HSE06's share of exact exchange in this host, so their agreement is little test.", "DD-PBE0": {"overlap_of_the_atoms'_spins": 0.99, "shells_with_the_same_sign_of_a": "8 of 8", "same_strongest_shell": true, "mean_change_in_the_largest_principal_value_percent": 2}, "r²SCAN": {"overlap_of_the_atoms'_spins": 0.98, "shells_with_the_same_sign_of_a": "8 of 8", "same_strongest_shell": true, "mean_change_in_the_largest_principal_value_percent": 16}, "PBEsol": {"overlap_of_the_atoms'_spins": 0.94, "shells_with_the_same_sign_of_a": "8 of 8", "same_strongest_shell": false, "mean_change_in_the_largest_principal_value_percent": 9}}, "host_crystal": {"space_group": "P2_1/c", "primitive_cell_Å": ["5.1534 0.0000 -0.0098", "0.0000 5.2249 0.0000", "-0.8617 0.0000 5.2606"], "supercell_matrix": [[-1, -2, -1], [1, -2, 1], [-2, 1, 1]], "nearest_image_Å": 12.5}, "run_times": ["a rough start in PBEsol or PBEsol+U, an HSE06 relaxation, and the couplings in HSE06 and then in the three other methods, in VASP (144 atoms): 13,905 s on 16 vCPUs (AMD EPYC).", "a rough start in PBEsol or PBEsol+U and an HSE06 relaxation of the other state, in VASP (144 atoms): 6,986 s on 16 vCPUs (Intel Xeon)."]}